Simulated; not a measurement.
{"formula": "LaSc2Pt4Al", "space_group": "R-3m", "property": "optical response and colour of a metal", "method": {"name": "r²SCAN", "program": "dft", "known_error": "In our tests on 21 metals, its reflectance near 633 nm missed the measured one by 4 percentage points in the median, but by 19 to 28 in copper, TiN and AuAl₂, and in an earlier test by 38 in VN."}, "notes": ["The spectrum is that of independent particles, without local fields or spin–orbit coupling. The free electrons' damping isn't calculated, but taken as 0.1 eV. The transitions between bands are smeared by 0.1 eV, and their lifetimes, which would smooth peaks and dips, are left out.", "A reflectance is a flat surface's at normal incidence, and the colour is that of its mirror reflection in daylight. They and ε are means over polarisations. The film is free-standing and has that mean ε, and the sunlight is AM1.5G. The sphere is far smaller than the wavelength, and a value for a range is a mean over photon energy.", "r²SCAN misplaces the f levels of La, so the transitions from or to them are unreliable.", "The lowest plasmon is taken as the first energy at which ε₁ rises through zero with an ε₂ under 2, or under 5 if that zero is sharp. The strongest peak of energy loss can lie far higher. Over 8 eV ε₁ often grazes zero, so the plasmon can be many eV wide, and another zero could have counted. Its energy hasn't been tested against measurement."], "caution": "The crystal's structure or ground state is in some doubt; see the notes after the results.", "values": {"unscreened_plasma_energy_of_free_electrons_eV": 3.03, "polarisation_of_plasmon_and_onset": "none, as they are those of the mean ε", "lowest_plasmon_eV": 12.98, "interband_onset_eV": null, "reflectance_percent": {"450 nm": 41, "550 nm": 65, "633 nm": 68, "650 nm": 67}, "permittivity_at_633_nm": {"ε1": -13, "ε2": 23}, "interband_ε2": {"0.5 eV": 38, "0.75 eV": 34, "1 eV": 46, "1.25 eV": 50, "1.5 eV": 45, "2 eV": 21, "3 eV": 8.6, "5 eV": 9.3}, "plasmonic_quality_−ε1/ε2_at_633_nm": 0.54, "colour_CIELAB": {"L*": 84, "a*": -5, "b*": 20, "C*": 20}, "sunlight_absorbed_by_an_opaque_piece_percent": 38, "daylight_through_a_10_nm_film_percent": 27, "width_of_hyperbolic_range_eV": 0.0, "absorption_of_a_small_sphere_in_water_um2_per_um3": {"400 to 700 nm": 22, "700 to 1350 nm": 3.2}, "mean_interband_ε2_from_800_to_2500_nm": 43}, "structure": {"cell": {"a": 4.504, "c": 26.395}, "sites": [["La", "3a", 0, 0, 0], ["Sc", "6c", 0, 0, 0.2372], ["Pt", "6c", 0, 0, 0.1352], ["Pt", "6c", 0, 0, 0.4027], ["Al", "3b", 0, 0, 0.5]], "relaxed_in": "r²SCAN", "starting_structure": "a calculated one from the Alexandria database"}, "ground_state": {"method": "r²SCAN", "program": "dft", "energy_above_hull_meV_per_atom": 53, "magnetic_order": "none"}, "notes_on_the_results": {"notes": ["The free electrons' plasma energy is 3.03 eV (3.0 across c and 3.1 along c). The mean ε₁ first rises through zero at 0.57 eV, but with an ε₂ of 37 that is too damped to count as a plasmon. The lowest zero that is sharp, or has little loss, is the plasmon at 12.98 eV.", "Up to 8 eV, the mean ε₂ of the transitions between bands has local peaks of 54 at 1.3 eV, 9.7 at 3.4 eV and 11 at 5.5 eV. It is already over 1 at 0.3 eV, the lowest energy that is looked at, so no onset is given. A clear window, in which it stays under 1 just above the plasmon, is looked for only where the plasmon lies under 5 eV.", "At 633 nm, depending on the polarisation, it reflects 66% across c and 72% along c, a contrast of 7 points by the unrounded values.", "Between 0.5 and 5 eV, a small sphere of it in water absorbs with its most prominent peak at 2.68 eV, where its cross-section for each volume is 39 μm² per μm³ and ε is −3.7 + 6.6i for the polarisation that absorbs most. The sphere's plasmon needs ε₁ near −3.5 and a small ε₂.", "From 3.12 eV to 3.79 eV, ε₁ is negative for one polarisation and positive for another, and that is the widest of several such stretches. But to count as hyperbolic it has to be larger in size than ε₂ in both, and no such range is 0.05 eV wide. Within that stretch it comes nearest at 3.68 eV, where ε is 1.1 + 7.7i across c and −1.1 + 7.8i along c.", "The remaining notes are on the crystal's structure and ground state.", "Spin–orbit coupling takes the ground state's density of states at the Fermi level from 0.75 to 0.49 per eV per atom. So large a change may come from a sharp peak, and is then unreliable."]}, "run_times": {"this_property": ["r²SCAN single point with independent-particle optics (8 atoms, 400 k-points, 143 bands, k·p interpolation between the k-points): 98 s on 4 vCPUs (AMD EPYC)."]}}